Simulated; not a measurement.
{"formula": "Ta3V3Sb2", "space_group": "R32", "property": "electric field gradients and quadrupole couplings", "method": {"name": "r²SCAN", "program": "dft", "known_error": "In our tests on 74 crystals, 83 quadrupole couplings of various elements lay typically 10% from the measured ones, and within 25% four times in five, though small ones can be far off."}, "notes": ["The gradients are for atoms at rest. Vzz is the tensor's principal value of largest size. A coupling is the size of eQVzz/h, for the isotope's tabulated quadrupole moment Q (Stone, IAEA, INDC(NDS)-0833, 2021).", "Spin–orbit coupling is left out, which can move the gradients at and beside Ta and Sb. In our tests it moved some heavy elements' by next to nothing, and Bi's in Bi₂Se₃ by over half."], "caution": "Some of these results are doubtful; see the notes after them.", "structure": {"cell": {"a": 7.242, "c": 8.785}, "sites": [["Ta", "9d", 0.2449, 0, 0], ["V", "9e", 0.7406, 0, 0.5], ["Sb", "6c", 0, 0, 0.2623]], "relaxed_in": "r²SCAN", "starting_structure": "a calculated one from the Open Quantum Materials Database"}, "values": {"sites": {"Ta": {"Vzz_1e21_V_per_m2": -4.47, "asymmetry": 0.46, "isotope": "181Ta", "quadrupole_coupling_size_MHz": 342, "highest_NQR_line_MHz": 71.8}, "V": {"Vzz_1e21_V_per_m2": -3.71, "asymmetry": 0.07, "isotope": "51V", "quadrupole_coupling_size_MHz": 4.66, "highest_NQR_line_MHz": 0.999}, "Sb": {"Vzz_1e21_V_per_m2": 0.64, "asymmetry": 0.0, "Vzz_axis": "along c", "isotope": "121Sb", "quadrupole_coupling_size_MHz": 8.43, "highest_NQR_line_MHz": 2.53}}}, "ground_state": {"method": "r²SCAN", "program": "dft", "energy_above_hull_meV_per_atom": 25, "magnetic_order": "none"}, "notes_on_the_results": {"notes": ["By Löwdin's projections, Sb's p orbital along the axis of Vzz holds 1.21 electrons, and the two across it 1.22 each on average. These counts move charge from anions to cations, so they compare only between sites with like neighbours, and to about 0.03 electron. In our tests an imbalance of under 0.2 electron followed the gradient poorly.", "At Ta and V, a coarser mesh of k-points may change the gradient by up to a quarter, or by 0.04 × 10²¹ V/m² where it is small."]}, "run_times": {"this_property": ["r²SCAN single point with electric field gradients (8 atoms, 3,456 k-points): 33 s on 16 vCPUs (AMD EPYC).", "r²SCAN single point with electric field gradients (8 atoms, 1,458 k-points): 56 s on 4 vCPUs (AMD EPYC).", "r²SCAN single point (8 atoms, 686 k-points): 37 s on 4 vCPUs (AMD EPYC).", "Together these used 15 vCPU-minutes."]}}